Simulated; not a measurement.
{"formula": "CdC4O4·2H2O", "space_group": "P2_1/c", "property": "spin–orbit splittings at the band edges", "method": {"name": "r²SCAN with spin–orbit coupling", "program": "dft", "known_error": "In our tests on 11 semiconductors with no atom heavier than tellurium, r²SCAN's split-off energies were typically 5% under the measured ones (in Carrier and Wei, arXiv:cond-mat/0403409), while its gaps are usually too narrow, and its spin splittings have had only one test against measurement (Sakano et al., arXiv:1205.3005)."}, "notes": ["The bands, and so the gap, were made self-consistent with spin–orbit coupling, with no atom moved.", "The crystal has an inversion, which with time reversal keeps every level twofold, so no band's spins are split.", "Coordinates of k are in the reciprocal axes of the conventional cell.", "The remaining notes are on the crystal's structure and ground state.", "The gap in r²SCAN+rVV10 is typically 20 to 30% too narrow, by our tests."], "structure": {"cell": {"a": 8.256, "b": 11.976, "c": 6.132, "beta": 104.84}, "sites": [["Cd", "4e", 0.23, 0.1308, 0.1912], ["H", "4e", 0.0456, 0.5572, 0.7717], ["H", "4e", 0.2378, 0.5953, 0.8245], ["H", "4e", 0.257, 0.14, 0.6638], ["H", "4e", 0.4289, 0.1893, 0.623], ["C", "4e", 0.1591, 0.6561, 0.3364], ["C", "4e", 0.2263, 0.5446, 0.3172], ["C", "4e", 0.3192, 0.704, 0.3225], ["C", "4e", 0.3847, 0.5921, 0.2996], ["O", "4e", 0.0275, 0.6996, 0.3618], ["O", "4e", 0.1619, 0.5316, 0.8247], ["O", "4e", 0.1731, 0.055, 0.8202], ["O", "4e", 0.3027, 0.1958, 0.5744], ["O", "4e", 0.3756, 0.6987, 0.831], ["O", "4e", 0.4822, 0.0515, 0.2256]], "relaxed_in": "r²SCAN+rVV10", "starting_structure": "a measured one from the Crystallography Open Database"}, "values": {"r²SCAN_gap_without_the_coupling_eV": 3.13, "r²SCAN_gap_with_the_coupling_eV": 3.13, "valence_top_at": "near k = (0.1, 0, 0.19)", "conduction_bottom_at": "Γ", "valence_spin_splitting_meV": 0, "valence_spin_splitting_coefficient_α_eV_Å": 0, "conduction_spin_splitting_meV": 0, "conduction_spin_splitting_coefficient_α_eV_Å": 0}, "ground_state": {"method": "r²SCAN+rVV10", "program": "dft", "energy_above_hull_meV_per_atom": 207, "magnetic_order": "none"}, "notes_on_the_results": {"notes": ["Without the coupling, neither edge is a threefold level that lies clear of the other bands, so no split-off energy is given."]}, "run_times": {"this_property": ["r²SCAN single point, 2 runs (60 atoms): 9 s (20 k-points) and 40 s (90 k-points) on 16 vCPUs (Intel Xeon).", "r²SCAN single point with band energies, 3 runs (60 atoms, 20 k-points): from 20 s (bands at 20 k-points) to 49 s (bands at 75 k-points) on 16 vCPUs (Intel Xeon), summing to 1.9 min.", "r²SCAN+SOC single point with band energies (60 atoms, 20 k-points, with a search for the band edges over many further k-points): 58 s on 16 vCPUs (Intel Xeon).", "Together these used 59 vCPU-minutes."]}}